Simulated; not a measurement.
{"formula": "Rb5CuAs2", "space_group": "P6_3/mmc", "property": "orbital make-up of the electronic states", "method": {"name": "r²SCAN+rVV10, with Löwdin's projections of the states", "program": "our DFT code", "known_error": "In our tests on 61 crystals, our DFT code and VASP agreed within 0.05 eV on a centre and 1 point on a share nine times in ten, but another choice of orbitals often changes a share by 10 to 60% of itself, and typically moves a centre by 0.1 eV, or by 0.3 for an early metal's d and 0.7 for a metal's p."}, "notes": ["Our DFT code projects the states on free atoms' orbitals, made orthogonal by Löwdin's method, and our own script averages over energy, so counts and shares are approximate.", "A shell's centre is the mean energy of the middle 80% of its filled states, over all its element's atoms, and its marks are the means around their 10% and 90% points. Its count includes its share of the bonds, so a formally empty shell has one too.", "Energies are from the valence-band top, and states are counted down to −12 eV, or −17 for Rb 4p, As 4s and As 4p. A shell may have gaps between its marks, so its centre is a mean and needn't be a level. Weight in a distant band can pull a mark far out, and the centre too.", "The shares of the highest filled and the lowest empty state are means over any states that are degenerate with them. Those within 0.3 eV can differ, since a flatter band nearby can outweigh that state.", "These states are calculated without spin–orbit coupling, which would split Rb 4p."], "caution": "Some of these results are doubtful; see the notes after them.", "values": {"filled_shells": {"Rb 4p": {"electrons_per_atom": 6.0, "centre_eV": -12.56, "lower_mark_eV": -12.9, "upper_mark_eV": -12.3}, "Cu 3d": {"electrons_per_atom": 9.8, "centre_eV": -2.09, "lower_mark_eV": -2.6, "upper_mark_eV": -1.4}, "As 4s": {"electrons_per_atom": 1.8, "centre_eV": -9.31, "lower_mark_eV": -9.7, "upper_mark_eV": -8.2}, "As 4p": {"electrons_per_atom": 4.7, "centre_eV": -1.1, "lower_mark_eV": -2.8, "upper_mark_eV": -0.2}}, "shares_within_0.3_eV_of_the_valence_band_top_percent": {"As 4p": 74, "Cu 3d": 16, "the rest": 10}, "shares_within_0.3_eV_of_the_conduction_band_bottom_percent": {"As 4s": 16, "As 4p": 9, "Cu 3d": 5, "the rest": 70}, "shares_of_the_highest_filled_state_percent": {"As 4p": 80, "Cu 3d": 15, "the rest": 6}, "shares_of_the_lowest_empty_state_percent": {"As 4s": 19, "Cu 3d": 6, "the rest": 75}}, "structure": {"cell": {"a": 5.942, "c": 19.137}, "sites": [["Rb", "2c", "1/3", "2/3", 0.25], ["Rb", "4e", 0, 0, 0.1494], ["Rb", "4f", "1/3", "2/3", 0.05], ["Cu", "2d", "1/3", "2/3", 0.75], ["As", "4f", "1/3", "2/3", 0.6294]], "relaxed_in": "r²SCAN+rVV10", "starting_structure": "a calculated one, made by putting other elements into a structure from the Materials Project or the Crystallography Open Database and relaxing it with the learned potential PET-OMat"}, "ground_state": {"method": "r²SCAN+rVV10", "program": "our DFT code", "energy_above_hull_meV_per_atom": 7, "magnetic_order": "none"}, "notes_on_the_results": {"notes": ["The highest energy at which Rb 4p holds most of the states is −12.22 eV, and the next band begins 2.50 eV above that.", "The rest of the states lies in shells that aren't named, such as most elements' outer s, or in no orbital, as between the atoms. At the conduction-band bottom it is so large that the named shells are a poor description. Most metals' empty p shells aren't projected on, so their neighbours' counts and shares take in part of that weight.", "The remaining notes are on the crystal's structure and ground state.", "The crystal lies 7 meV per atom above another structure of this formula, one from Alexandria in space group R-3m.", "In r²SCAN+rVV10, a gap as narrow as this crystal's is often half the real one, or less."]}, "run_times": {"this_property": ["Our DFT code, r²SCAN+rVV10 single point with density of states (16 atoms, 108 k-points, 363-point k-mesh for the density of states): 21 s on 16 vCPUs (AMD EPYC)."]}}